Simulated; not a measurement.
{"formula": "Sr2Rh3IrSb4", "space_group": "P-4m2", "property": "band gap", "method": {"name": "HSE06, without phonons or spin–orbit coupling", "program": "dft", "known_error": "In our tests HSE06 closed several narrow gaps, of up to 0.3 eV, and an optical one of 0.75 eV. A zero can also be false where the real crystal has a lower symmetry."}, "notes": ["The run keeps the crystal's symmetry, so it could miss a gap that needs orbitals or charges to order.", "An atomic sphere holds only a third to three quarters of a 4d or 5d ion's spin.", "The remaining notes are on the crystal's structure and ground state.", "The magnetic orders were compared without spin–orbit coupling, which is strong on Rh, and can change which is lowest."], "caution": "The crystal's structure or ground state is in some doubt; see the notes after the results.", "structure": {"cell": {"a": 4.559, "c": 10.622}, "sites": [["Sr", "2g", 0, 0.5, 0.249], ["Rh", "1a", 0, 0, 0], ["Rh", "2g", 0, 0.5, 0.623], ["Ir", "1b", 0.5, 0.5, 0], ["Sb", "1c", 0.5, 0.5, 0.5], ["Sb", "1d", 0, 0, 0.5], ["Sb", "2g", 0, 0.5, 0.8708]], "relaxed_in": "r²SCAN", "starting_structure": "a calculated one from the Alexandria database"}, "values": {"band_gap_eV": 0.0, "sizes_of_the_largest_moments_within_atomic_spheres_μB": {"Rh": 0.46, "Ir": 0.3}}, "ground_state": {"method": "r²SCAN", "program": "dft", "energy_above_hull_meV_per_atom": 12, "band_gap_eV": 0.0, "band_gap_with_spin_orbit_eV": 0.0, "magnetic_order": "antiferromagnetic", "kind_of_order_is_decided_in_this_method": false}, "notes_on_the_results": {"notes": ["The remaining notes are on the crystal's structure and ground state.", "The magnetic order is undecided, since the lowest states are too close to rank with confidence. DFT often gives a metal weak moments that the real one lacks, so this one's may not be real."]}, "run_times": {"this_property": ["HSE06 single point with band energies (20 atoms, 36 k-points, bands at 5 k-points, spin-polarised): 79 s on 32 vCPUs (AMD EPYC).", "HSE06 single point (20 atoms, 36 k-points, spin-polarised): 66 s on 16 vCPUs (AMD EPYC).", "Together these used 60 vCPU-minutes."]}}